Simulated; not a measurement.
{"formula": "SrCu2Se2", "space_group": "Fddd", "property": "band gap", "method": {"name": "HSE06, without phonons or spin–orbit coupling, but for the values that name the coupling", "program": "dft", "known_error": "In our tests on 80 compounds of Cu or Ag, HSE06 missed the measured gap by 0.35 eV on average, and was usually too narrow."}, "caution": "The crystal's structure or ground state is in some doubt; see the notes after the results.", "structure": {"origin_choice": 2, "cell": {"a": 8.268, "b": 9.857, "c": 10.542}, "sites": [["Sr", "8a", 0.125, 0.125, 0.125], ["Cu", "16f", 0.125, 0.4994, 0.125], ["Se", "16g", 0.125, 0.125, 0.4155]], "relaxed_in": "r²SCAN", "starting_structure": "a calculated one from the Alexandria database"}, "values": {"band_gap_eV": 1.48, "gap_type": "direct", "valence_top_at": "Γ", "conduction_bottom_at": "Γ", "least_direct_gap_eV": 1.48, "band_gap_with_spin_orbit_eV": 1.47}, "ground_state": {"method": "r²SCAN", "program": "dft", "energy_above_hull_meV_per_atom": 106, "band_gap_eV": 0.84, "magnetic_order": "none"}, "notes_on_the_results": {"notes": ["The gap with spin–orbit coupling is HSE06's, less the 0.01 eV that the coupling takes from the gap in r²SCAN on this structure.", "The remaining notes are on the crystal's structure and ground state.", "Another structure of this formula, one built by analogy in space group Pnma, lies 71 meV per atom below the crystal."]}, "run_times": {"this_property": ["HSE06 single point (10 atoms, 75 k-points): 11 s on 16 vCPUs (AMD EPYC).", "r²SCAN+SOC single point with band energies (10 atoms, 75 k-points, with a search for the band edges over many further k-points): 12 s on 16 vCPUs (AMD EPYC).", "Together these used 6.1 vCPU-minutes.", "Of these, the runs added for a study of the band edges with spin–orbit coupling (methods run: r²SCAN+SOC) used 3.2 vCPU-minutes.", "A calculation may also rest on runs that weren't added for it."]}}